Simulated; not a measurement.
{"formula": "RbNaNpCl5", "space_group": "C2/c", "property": "magnetic ground state among collinear orders", "method": {"name": "r²SCAN+U (U = 1 eV on Np)", "program": "dft", "known_error": "Our tests don't give its error for the magnetic order of a compound of Np or Pu, and it can choose the wrong order, or give one to a crystal that really has none."}, "notes": ["The moments are spins alone, and a site's is that within a sphere whose radius is about 0.4 of its atom's shortest bond.", "The values with spin–orbit coupling rest on a further run, with no atom moved and the spins started along c. All the others leave it out. A small change in an actinide's spin doesn't show that the coupling matters little.", "The moments on neptunium are the spins alone, without the orbital moment, which opposes the spin and is usually as large or larger. The real moments on neptunium, and their order, may be quite different, or they may vanish.", "With spin–orbit coupling a gap in r²SCAN+U is usually too narrow, so it needn't be nearer the real one than the gap without."], "caution": "Some of these results are doubtful; see the notes after them.", "structure": {"cell": {"a": 8.976, "b": 12.877, "c": 10.189, "beta": 111}, "sites": [["Rb", "4e", 0, 0.3467, 0.25], ["Na", "4e", 0, 0.6812, 0.25], ["Np", "4a", 0, 0, 0], ["Cl", "4e", 0, 0.0865, 0.25], ["Cl", "8f", 0.1128, 0.193, 0.6023], ["Cl", "8f", 0.1875, 0.4467, 0.9468]], "relaxed_in": "r²SCAN+U (U = 1 eV on Np)", "starting_structure": "a calculated one from the Alexandria database"}, "values": {"magnetic_order": "ferromagnetic", "kind_of_order_is_decided_in_this_method": false, "net_moment_μB_per_formula_unit": 4.0, "magnetisation_T": 0.17, "site_moments_μB": {"Np": 3.7}, "with_spin_orbit": {"sizes_of_spin_moments_μB": {"Np": 3.58}, "net_spin_moment_μB_per_formula_unit": 3.88}, "without_it_on_the_same_k_points": {"sizes_of_spin_moments_μB": {"Np": 3.7}, "net_spin_moment_μB_per_formula_unit": 4.0}, "list_of_orders": [{"order": "spins opposed in none of the Np–Np pairs at 5.09 Å and all at 7.85 Å", "energy_meV_per_magnetic_atom": -1.0}, {"order": "spins opposed in half of the Np–Np pairs at 5.09 Å and none at 7.85 Å", "energy_meV_per_magnetic_atom": -0.9}, {"order": "spins opposed in all of the Np–Np pairs at 5.09 Å and all at 7.85 Å", "energy_meV_per_magnetic_atom": -0.9}, {"order": "spins opposed in half of the Np–Np pairs at 5.09 Å and all at 7.85 Å", "energy_meV_per_magnetic_atom": -0.7}, {"order": "parallel spins", "energy_meV_per_magnetic_atom": 0}]}, "ground_state": {"method": "r²SCAN+U", "program": "dft", "energy_above_hull_meV_per_atom": 71}, "notes_on_the_results": {"notes": ["By their coarse meshes of k-points, the list's energies can be several meV off.", "The magnetic order is undecided, since the lowest states are too close to rank with confidence. One of them has opposed spins and no net moment, and the values are for another.", "This is the lowest state found from six collinear starts. The list's distances and energies, per Np, are from rougher runs with fewer k-points, on the structure relaxed from parallel spins. With the full k-points, and relaxed only where that promised a gain, the best other state lies within 0.1 meV per Np of it. In the rougher runs, an opposed order at −0.9 meV per Np has a gap in r²SCAN+U that is 0.11 eV wider than parallel spins'. The list leaves out further states, from −0.4 up.", "The electrons with a U may settle in several states, and this is the lowest that a search found in this cell."]}}